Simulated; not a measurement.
{"formula": "GaRhS3", "space_group": "Pnma", "property": "dielectric response", "method": {"name": "r²SCAN perturbation theory, at 0 K", "program": "dft", "known_error": "In our tests against measurements, in r²SCAN, electronic permittivities over 5, in transition metals' compounds, were typically 16% too high (12 crystals), and static ones under 20 in those compounds were 13% off (10, mostly measured at room temperature)."}, "notes": ["The indices and the reflectance, at normal incidence, hold well below the gap and above the vibrations, and the polarisability is by Clausius and Mossotti's relation. A single permittivity is a mean over directions, and the single index and the reflectance follow from the mean electronic permittivity. The principal indices are listed lowest first, and the birefringence is their spread.", "Tensors have x along a and y in the plane of a and b, and a Born tensor is that of the atom at its site's listed position, with a row for each direction of the field. An element's sites are numbered in the structure's order.", "The listed frequencies are harmonic, at Γ and transverse, with each degenerate set given once. Stability away from Γ wasn't calculated.", "The remaining notes are on the crystal's structure and ground state.", "The gap in r²SCAN is typically 20 to 30% too narrow, by our tests."], "caution": "Some of these results are doubtful; see the notes after them.", "structure": {"cell": {"a": 9.698, "b": 3.613, "c": 11.928}, "sites": [["Ga", "4c", 0.2435, 0.25, 0.204], ["Rh", "4c", 0.4058, 0.25, 0.8928], ["S", "4c", 0.2586, 0.25, 0.3941], ["S", "4c", 0.3997, 0.25, 0.6901], ["S", "4c", 0.4351, 0.25, 0.0913]], "relaxed_in": "r²SCAN", "starting_structure": "a guess, made by putting other elements into another crystal's structure, and relaxing or resizing it with learned potentials"}, "values": {"static_permittivity": 9.63, "electronic_permittivity": 7.73, "ionic_permittivity": 1.9, "refractive_index": 2.78, "principal_refractive_indices": [2.538, 2.701, 3.075], "birefringence": 0.537, "reflectance_below_the_gap": 0.222, "electronic_polarisability_Å3_per_formula_unit": 17.3, "static_permittivity_tensor": [[8.09, 0, 0], [0, 11.5, 0], [0, 0, 9.34]], "electronic_permittivity_tensor": [[6.44, 0, 0], [0, 9.45, 0], [0, 0, 7.29]], "born_charges_e": [{"site": "Ga", "mean": 2.46, "tensor": [[2.4, 0, -1.81], [0, 2.63, 0], [-1.93, 0, 2.34]]}, {"site": "Rh", "mean": 0.49, "tensor": [[-0.06, 0, 0.34], [0, 1.43, 0], [0.48, 0, 0.11]]}, {"site": "S1", "mean": -0.84, "tensor": [[-0.69, 0, 0.25], [0, -1.37, 0], [0.39, 0, -0.45]]}, {"site": "S2", "mean": -1.33, "tensor": [[-0.8, 0, -0.52], [0, -1.84, 0], [-0.44, 0, -1.35]]}, {"site": "S3", "mean": -0.79, "tensor": [[-0.85, 0, 0.39], [0, -0.85, 0], [0.54, 0, -0.65]]}], "infrared_active_frequencies_cm-1": [71, 80, 104, 121, 122, 171, 188, 260, 264, 266, 296, 299, 321, 326, 328, 339, 342, 346, 363, 382, 395, 411], "permittivity_that_each_adds": [0.02, 0.03, 0.0, 0.25, 0.03, 0.31, 0.48, 0.09, 0.11, 0.04, 0.02, 0.01, 0.01, 0.0, 0.01, 0.02, 0.01, 0.3, 0.01, 0.02, 0.07, 0.06], "other_optical_frequencies_cm-1": [31, 55, 65, 73, 79, 99, 110, 121, 141, 144, 152, 158, 210, 214, 263, 264, 268, 271, 272, 297, 297, 306, 308, 319, 322, 323, 333, 342, 344, 345, 352, 372, 375, 407, 416], "highest_polar_longitudinal_frequency_cm-1": 417}, "ground_state": {"method": "r²SCAN", "program": "dft", "energy_above_hull_meV_per_atom": 0, "magnetic_order": "none"}, "notes_on_the_results": {"notes": ["The k-mesh may be coarse for the vibrations. It wasn't refined further, since a small error in their forces would change the static permittivity by under 4%.", "Of the 1.90 that the ions add to the mean permittivity, 0.48 comes from the vibration at 188 cm⁻¹ (kinetic energy 55% Ga, 27% S and 18% Rh), 0.31 from that at 171 cm⁻¹ (52% Ga, 28% S and 21% Rh) and 0.30 from that at 346 cm⁻¹ (75% S and 20% Ga). The lowest vibration that adds 0.1 or more is at 121 cm⁻¹ (52% Ga, 25% S and 23% Rh), and adds 0.25. The polar vibrations' mean frequency, weighted by what each adds and taken over inverse squares, is 189 cm⁻¹. That leaves out those under 121 cm⁻¹, which together add only 0.05.", "The lowest optical vibration's kinetic energy is 47% Ga, 35% S and 18% Rh, and the highest one's 80% S and 19% Ga.", "The structure's symmetry forbids piezoelectricity."]}, "run_times": {"this_property": ["r²SCAN DFPT Γ-point phonons, permittivity and Born charges with their ground state (20 atoms, 40 k-points, further k-points of its own for the field's response): 86 s on 16 vCPUs (AMD EPYC)."]}}